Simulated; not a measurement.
{"formula": "SrIrSi", "space_group": "Cmce", "property": "Bader charges", "method": {"name": "r²SCAN, with Bader's analysis of the density", "program": "our DFT code", "known_error": "In our tests on over 100 crystals, our DFT code's and VASP's mean charges of an element differed by 0.01 e in the median, and by about 0.3 e at most, in perchlorates, where our DFT code's match a calculation with all the electrons."}, "notes": ["A Bader charge is not an oxidation state: in a salt it's usually smaller, and in an alloy it also counts how the atoms share the space.", "Our own script averages the atoms' charges, and gives any maximum of the density on a bond between two like atoms of a non-metal or metalloid to those atoms.", "Electrons between the atoms, as in an electride, count as an atom's unless the density has a maximum there.", "The values leave out spin–orbit coupling."], "caution": "The crystal's structure or ground state is in some doubt; see the notes after the results.", "values": {"mean_charges_e": {"Sr": 1.45, "Ir": -2.42, "Si": 0.98}, "mean_basin_volumes_Å3": {"Sr": 20.4, "Ir": 35.4, "Si": 17.0}}, "structure": {"cell": {"a": 9.616, "b": 7.778, "c": 7.775}, "sites": [["Sr", "8d", 0.1902, 0, 0], ["Ir", "8f", 0, 0.1287, 0.3709], ["Si", "8f", 0, 0.1668, 0.6663]], "relaxed_in": "r²SCAN", "starting_structure": "a calculated one from the Alexandria database"}, "ground_state": {"method": "r²SCAN", "program": "our DFT code", "energy_above_hull_meV_per_atom": 0, "magnetic_order": "none"}, "notes_on_the_results": {"notes": ["The remaining notes are on the crystal's structure and ground state.", "The crystal's relaxation moved far from the starting structure.", "The crystal's relaxation began in space group P2_1/c with 12 atoms in the primitive cell, and ended within 0.03 Å of the higher symmetry of space group Cmce."]}, "run_times": {"this_property": ["Our DFT code, r²SCAN single point with Bader charges (12 atoms, 300 k-points): 24 s on 16 vCPUs (AMD EPYC)."]}}